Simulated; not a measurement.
{"fragment": "CCHCHCHCCHC", "formula": "C7H4", "face": "Ni(111)", "about": "Part of a network of reactions for the thermal atomic layer deposition of Ni on itself. The slab was cut from the crystal at rev-vdW-DF2's lattice (a = 3.497 Å), and is 6.1 Å thick, with its lowest 50% of atoms held. It's a magnet in rev-vdW-DF2, with up to 0.7 μB on an atom, and the learned potentials that proposed its structures take no spin. In rev-vdW-DF2's tests of this slab with Cl, CO and an adatom, a finer k-mesh than the energies' moved an energy of adsorption by up to 0.01 eV (0.8%), a wider cell (where the site was the same) by 0.007 eV (0.4%), and more held layers by 0.01 eV (0.6%), where the percentages are of those energies' mean size. r²SCAN+rVV10 makes the clean slab a stronger magnet than rev-vdW-DF2 does (0.81 μB an atom against 0.65), and can stand apart on it: counted from CH₄ and H₂, it puts a C atom 0.48 eV higher, against at most 0.13 on the pure metals without spin.", "method": "Plane-wave PAW DFT. rev-vdW-DF2 made the structures and vibrations, from starts that learned potentials proposed, and r²SCAN+rVV10, optB88-vdW and RPBE are single points on those structures. optB88-vdW is close kin to rev-vdW-DF2, so their agreement shows little, and RPBE has no dispersion, so it binds large fragments too weakly. A star marks what is adsorbed. Each fragment is alone in its cell on a clean face, where a film that grows is crowded and rough. Energies are electronic, with no zero-point energy unless they say so. The slab is Ni64, with its lowest 32 atoms held, in a cell of 0.85 nm² by 22.5 Å, with a dipole correction. Its k-mesh is 2×2 shifted for structures and 3×3 shifted for energies, which are extrapolated from a Gaussian smearing of 0.2 eV. Each energy had a search for lower electronic states. rev-vdW-DF2's also tested for a magnet, and the other methods have spin only where it found one. Free molecules and solids were relaxed in rev-vdW-DF2 too, in cells and meshes of their own, and each method has one cutoff for them and the slab. Atoms count as bonded within 1.22 times the sum of their covalent radii plus 0.1 Å, and hollows of different stacking aren't told apart. Wavenumbers are with the slab held still, so by the reduced mass the stretch of a bond to one of its atoms is too low, by up to about half where that atom is much the lighter.", "search": "The learned potential PET-MAD relaxed 112 starts, which were made by docking it at random sites. It then tried 96 changes to the lowest. Another learned potential relaxed 144 more starts. DFT relaxed 5 of the proposed structures.", "known_errors": ["Against 9 binding energies of H, O and small molecules on Ru, Rh and Ir, derived from measurements, the mean absolute error was 0.33 eV (29% of the mean size) in rev-vdW-DF2, 0.49 (43%) in r²SCAN+rVV10, 0.33 (29%) in optB88-vdW and 0.29 (25%) in RPBE. In rev-vdW-DF2, all of them were too strong. RPBE's error is mostly that of NH₃ and two alkanes, which it binds too weakly or not at all. In rev-vdW-DF2, 7 differences between them of over 0.2 eV (0.61 on average) were 25% off, and 100% had the right sign. So rev-vdW-DF2 missed our pass mark (0.2 eV and 25%, with differences under 50% off and 85% right in sign). Trends between faces are barely tested. No measured case had a halogen, a precursor or a large ligand, or was on Mo or a compound.", "A random 75 early fragments were searched again, about three times as hard and from another seed. In rev-vdW-DF2 that found a state over 0.1 eV lower (3% of a mean formation energy) in 6 of them, by at most 0.8 eV. The larger ones among them had had about 50 to 65 starts on PET-MAD, where later ones have 112."], "first_starts_that_became_something_else_on_PET-MAD": {"cyclo[CCCHCCHCHCH]*": 7, "cyclo[C(CHC)CCHCHCH]*": 3, "CHCCHCHCCHC*": 3, "CHC(C)CHCHCHC*": 2, "others": 6}, "formation_energy_eV": {"reaction": "7 CH4(g) → CCHCHCHCCHC* + 12 H2(g)", "rev-vdW-DF2": 7.89, "r²SCAN+rVV10": 8.85, "optB88-vdW": 8.03, "RPBE": 10.54, "range": "2.65 eV, 30% of their mean size (0.96 eV without RPBE)", "signs": "agree"}, "in_rev-vdW-DF2": {"bonded": "C to 3 Ni (×3); C to 1 Ni (×3)", "bonds_to_the_slab_Å": {"C1–Ni(s)": [1.82, 1.83, 1.95], "C2–Ni(s)": [2.06], "C4–Ni(s)": [1.93, 2.1, 2.21], "C5–Ni(s)": [2.09], "C9–Ni(s)": [2.08], "C11–Ni(s)": [1.81, 1.84, 1.93]}, "own_bonds_Å": {"C1–C2": 1.41, "C2–C4": 1.44, "C4–C5": 1.45, "C5–C7": 1.41, "C7–C9": 1.43, "C9–C11": 1.41}, "bader_charge_e": -1.15, "bader_charges_e": {"C1": -0.43, "C2": -0.07, "C4": -0.25, "C5": -0.09, "C7": -0.04, "C9": -0.08, "C11": -0.41}, "work_function_eV": {"clean": 5.33, "with_it": 4.41}, "d_band_centre_of_the_bonded_atoms_when_clean_eV": -1.46, "moment_of_the_cell_μB": {"clean": 41.45, "with_it": 37.97}, "largest_move_of_a_slab_atom_Å": 0.28, "wavenumbers_cm-1": "133 165 232 262 290 379 405 430 444 485 496 525 555 612 749 784 795 820 893 971 1050 1117 1151 1169 1204 1298 1332 1380 1423 2995 3018 3038 3073", "poses_and_their_eV_above_it_on_the_structures_mesh": [["C to 3 Ni (×3); C to 1 Ni (×3)", 0.0], ["C to 3 Ni (×3); C to 1 Ni (×3)", 0.08], ["C to 3 Ni (×3); C to 1 Ni (×3); C to 2 Ni", 0.22], ["C to 3 Ni (×2); C to 1 Ni (×4); C to 2 Ni", 0.27], ["C to 3 Ni (×3); C to 1 Ni (×4)", 0.4]], "structure_Å": "C1 0.00 0.00 1.19; C2 -0.17 -1.13 2.02; H3 0.52 -1.36 2.85; C4 -1.20 -2.04 1.61; C5 -1.30 -3.36 2.21; H6 -0.44 -3.76 2.75; C7 -2.55 -3.99 2.40; H8 -2.57 -4.94 2.94; C9 -3.79 -3.36 2.09; H10 -4.70 -3.74 2.57; C11 -3.84 -2.22 1.25; Ni(s) 0.10 -1.57 0.03; Ni(s) -1.23 0.71 0.03; Ni(s) 1.28 0.68 0.09; Ni(s) -1.18 -3.70 0.15; Ni(s) -2.46 -1.48 0.27; Ni(s) -3.74 -3.72 0.04; Ni(s) -4.97 -1.45 0.07"}, "run_times": ["a search for a fragment's poses with the learned potential PET-MAD (75 atoms): 649 s on 16 vCPUs (AMD EPYC).", "relaxations with a learned potential, and not DFT (75 atoms): 25 s on one shared H100.", "rev-vdW-DF2 relaxation of a slab, 6 runs (64 to 75 atoms): 78 to 350 s each on 16 vCPUs (AMD EPYC, Intel Xeon).", "rev-vdW-DF2 single point on a slab, with a search for lower electronic states, 3 runs (64 to 75 atoms): 142 to 168 s each on 16 vCPUs (AMD EPYC, Intel Xeon).", "r²SCAN+rVV10 single point on a slab, with a search for lower electronic states, 2 runs (64 to 75 atoms): 550 to 1,067 s each on 16 vCPUs (Intel Xeon).", "optB88-vdW single point on a slab, with a search for lower electronic states, 2 runs (64 to 75 atoms): 158 to 256 s each on 16 vCPUs (AMD EPYC, Intel Xeon).", "RPBE single point on a slab, with a search for lower electronic states, 2 runs (64 to 75 atoms): 316 to 399 s each on 16 vCPUs (Intel Xeon).", "rev-vdW-DF2 force constants of an adsorbate by finite differences in the DFT code, 2 runs (75 atoms): 656 to 767 s each on 16 vCPUs (AMD EPYC)."]}